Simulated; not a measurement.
{"subject": "A step of wet etching: the Si–H bond of Si(SiH₃)₃–H, attacked in water by F⁻, with no further water molecules", "context": "The cluster is a free molecule that stands for one site of silicon, with no lattice to hold it. The etchant is met in ammonium fluoride and buffered HF. Clusters and etchants are crossed systematically, so this needn't be a workable etch, and one step's rate isn't a film's etch rate.", "cluster_smiles": "[SiH3][Si:1]([SiH3])([SiH3])[H:2]", "etchant_smiles": "[F-:3]", "numbered_atoms": "1 is the centre, 2 leaves it, and 3 or an atom like it attacks. Protons on N, O, S and halogens are free to move, so the names are of the starting forms.", "total_charge": -1, "method": {"search": "A learned potential (OrbMol-v2), with a correction for the solvent that we fitted to DFT, searched at random for the complexes, intermediates and saddles, with protons passing directly or by way of the other molecules. It kept only paths on which the named etchant breaks the named bond, though a water may bind the centre too, and which leave the cluster's other bonds whole. So an attack by another of the molecules, on another bond or on a capping group may be faster. Most of that search ran on a quicker network that we taught to copy the potential, which then refined the lowest. All structures are closed shells, so no path by way of radicals, or of the solid's own electrons and holes, was searched.", "structures_and_vibrations": "B3LYP-D4 in PySCF, in a C-PCM continuum of water with SMD's radii (but at least 2 Å for metals), then converged the lowest candidates, followed each saddle downhill to both its ends by relaxations in short steps, and gave the vibrations, by differences of its forces. Its basis is def2-SVP on H to F, and def2-TZVP on heavier atoms without the main groups' f functions, with diffuse functions on N, chalcogens and halogens. Every structure, vibration and energy here is from DFT or beyond. ", "energies": "Final energies are single points by PySCF, in the def2-TZVPD basis with density fitting, in SMD's continuum of water at 25 °C, with SMD18's radii for Br and I and at least 2 Å for each metal. Elements past Kr have def2's scalar-relativistic core potentials, and there is no other relativity, no spin–orbit coupling and no counterpoise correction. The second continuum is C-PCM, with 1.2 times the van der Waals radii (1.32 Å for H, and at least 2.4 Å for metals) and no surface tensions. The values in a vacuum are on the same structures. There most ions with two or more negative charges don't bind their last electrons, which only the basis holds in. CCSD(T) is a composite estimate of its basis limit in a vacuum, with ωB97M-V's solvation energy added: Hartree–Fock in quadruple zeta, MP2's correlation extrapolated from triple and quadruple zeta (both by PySCF), and Psi4's DLPNO-CCSD(T) less its local MP2 in triple zeta, with its normal cut-offs, but for a tight one on pairs and looser ones on triples. The bases are jun-cc-pV(n+d)Z for H, B to F and Al to Cl, cc-pwCVnZ for the d block, and aug-cc-pwCVnZ less its highest diffuse shell for the heavier p block, with core potentials from Cu on. The d block's outer cores and the heavier p block's d shells are correlated, and other cores are frozen. On 14 small reactions of ours, the local approximation was 0.014 eV (0.6% of their mean size) from canonical CCSD(T) on average, and at most 0.04 eV (3%), and bound every complex a little too weakly.", "charges_and_bond_orders": "Charges, Wiberg's bond orders (both in intrinsic atomic orbitals) and frontier levels are ωB97M-V's in SMD. Atoms are numbered by their lines in that point's own structure, and angles are in degrees.", "free_energies": "A free energy adds to each method's energy the zero-point and thermal terms of a rigid rotor and harmonic oscillator, with Grimme's free-rotor entropy for soft modes, at 1 mol/L. Each state is the lowest arrangement that was found for it, with no symmetry number or entropy of conformers, so values are for one bond. Changes of conformer and of hydrogen bonds, the moves of protons away from an intermediate's centre or within the reactants' and products' complexes, and a metal's uptake of water are all taken to be fast.", "barriers_and_rates": "The barrier is the largest rise in free energy along the path, from the separate reactants, their complex, or any intermediate that is reached before that rise's top. B3LYP-D4, with estimated thermal terms, judges which minima off the path are so reached. But where such a minimum seemed deep enough to raise the barrier, and its way in lay within about 30 kJ/mol of that top, ωB97M-V at 25 °C settles it for all methods. Every method's barrier is along the path that is lowest by ωB97M-V, which needn't be its own lowest. Rates are Eyring's, with no tunnelling or recrossing. The continuum is that of pure water at 25 °C at every temperature, which is a rough stand-in for a hot or concentrated bath, and its own entropy is counted in the energy. Bringing molecules together costs a gas's entropy here, so a barrier from the separate reactants probably grows too fast with temperature, by roughly 15 kJ/mol in 100 K, and these rates give no reliable activation energy."}, "known_errors": "These calculations missed their check against measurements, in every method. On 31 measured rates of molecules in water, ωB97M-V's barriers are 13 kJ/mol (17%) off on average, which is over a hundredfold in rate. It orders 49 of 53 clearly different pairs of molecules' rates rightly, but its differences are about as far off as the measured ones are large. Against 19 etch rates of Si, Ge and their compounds, each taken as one site's barrier, it's 27 kJ/mol (30%) off, and orders only 16 of 21 clear pairs rightly, so it doesn't predict selectivities. Its 22 activation energies are 30 kJ/mol (51%) too low on average. No molecule tested an oxidation, fluoride's attack on Si, or any bond of Si or Ge but Si–O, and nothing tested HfO₂, ZrO₂, a low-k film or any III–V compound but AlN. For Si–Si and Si–H bonds, ωB97M-V's barriers are 4 kJ/mol (5%) off on average against five etch rates of silicon, in baths with no oxidant. The continuum alone hydrates a small ion too weakly, so with few waters the separate reactants lie too high, by tens of kJ/mol where there are none, and the levels above them are too low. The barrier can still be much higher, with so little water to carry a proton or hydrate the group that leaves. In our own tests, three new searches in place of the one, with an earlier and less thorough way of following them up, moved 102 barriers by 4 kJ/mol (6%) on average, 13 of them by over 10, and by at most 26. Converging and vibrating the structures again in a triple-zeta basis on every atom moved 21 smaller cases' barriers by 1.2 kJ/mol (1.4%) on average, and by at most 4. The forces leave out the grid's response. Adding it, on a finer grid, moved 34 structures' free energies by 0.3 kJ/mol on average (0.4% of a typical barrier), and by at most 3.", "separate_reactants": {"about": "The zero of every level is the cluster alone at 1 mol/L, and the etchant together with its waters at 1 mol/L, each in the continuum.", "cluster": {"centre": "Si2", "centre's_charge": -0.0, "centre's_neighbours": [{"atoms": "Si2–H8", "group": "H, which leaves", "length_ang": 1.491, "bond_order": 0.96, "charge": -0.09}, {"atoms": "Si2–Si1", "group": "SiH₃", "length_ang": 2.346, "bond_order": 1.0, "charge": 0.41, "angle_from_the_leaving_atom": 109}, {"atoms": "Si2–Si3", "group": "SiH₃", "length_ang": 2.346, "bond_order": 1.0, "charge": 0.41, "angle_from_the_leaving_atom": 109}, {"atoms": "Si2–Si4", "group": "SiH₃", "length_ang": 2.346, "bond_order": 1.0, "charge": 0.41, "angle_from_the_leaving_atom": 109}], "highest_filled_eV": -9.767, "lowest_empty_eV": 1.078}, "etchant_with_its_waters": {"molecules": "F⁻", "highest_filled_eV": -10.196}}, "mechanism": "associative: the centre takes a new group, and the bond breaks afterwards", "lowest_path_found": [{"point": "the reactants' complex", "molecules": "Si₄H₁₀ + F⁻", "free_energy_at_25_C_kJ_per_mol": {"ωB97M-V": -3.4, "PBE0-D3(BJ)": 6.5, "r²SCAN-D4": -5.1, "LC-ωPBE-D3(BJ)": 7.9, "CCSD(T)": 4.4, "ωB97M-V in C-PCM": -3.7}, "energy_without_thermal_terms_by_ωB97M-V_kJ_per_mol": -33.1, "centre": "Si2", "centre's_charge": 0.09, "centre's_neighbours": [{"atoms": "Si2–H5", "group": "H, which leaves", "length_ang": 1.512, "bond_order": 0.89, "charge": -0.18}, {"atoms": "Si2–Si1", "group": "SiH₃", "length_ang": 2.33, "bond_order": 0.99, "charge": 0.43, "angle_from_the_leaving_atom": 107}, {"atoms": "Si2–Si3", "group": "SiH₃", "length_ang": 2.329, "bond_order": 0.99, "charge": 0.43, "angle_from_the_leaving_atom": 107}, {"atoms": "Si2–Si4", "group": "SiH₃", "length_ang": 2.33, "bond_order": 0.99, "charge": 0.43, "angle_from_the_leaving_atom": 107}]}, {"point": "saddle 1", "what": "Between the two ends of its descents, Si2–F6 forms.", "unstable_mode_per_cm": "19, which isn't imaginary", "that_mode_mostly_changes": ["Si2–F6"], "free_energy_at_25_C_kJ_per_mol": {"ωB97M-V": 6.6, "PBE0-D3(BJ)": 14.0, "r²SCAN-D4": 4.1, "LC-ωPBE-D3(BJ)": 16.8, "CCSD(T)": 13.6, "ωB97M-V in C-PCM": 6.3}, "energy_without_thermal_terms_by_ωB97M-V_kJ_per_mol": -22.6, "centre": "Si2", "centre's_charge": 0.12, "centre's_neighbours": [{"atoms": "Si2–H5", "group": "H, which leaves", "length_ang": 1.488, "bond_order": 0.95, "charge": -0.11}, {"atoms": "Si2–Si1", "group": "SiH₃", "length_ang": 2.329, "bond_order": 0.99, "charge": 0.43, "angle_from_the_leaving_atom": 113}, {"atoms": "Si2–Si3", "group": "SiH₃", "length_ang": 2.33, "bond_order": 0.99, "charge": 0.43, "angle_from_the_leaving_atom": 113}, {"atoms": "Si2–Si4", "group": "SiH₃", "length_ang": 2.366, "bond_order": 0.95, "charge": 0.32, "angle_from_the_leaving_atom": 104}, {"atoms": "Si2–F6", "group": "F", "length_ang": 2.489, "bond_order": 0.07, "charge": -0.85, "hydrogen_bonds_accepted": 0, "angle_from_the_leaving_atom": 82}]}, {"point": "intermediate 1", "what": "an adduct", "molecules": "Si₄H₁₀F⁻", "free_energy_at_25_C_kJ_per_mol": {"ωB97M-V": -25.5, "PBE0-D3(BJ)": -22.0, "r²SCAN-D4": -30.1, "LC-ωPBE-D3(BJ)": -9.2, "CCSD(T)": -19.0, "ωB97M-V in C-PCM": -27.8}, "energy_without_thermal_terms_by_ωB97M-V_kJ_per_mol": -49.6, "centre": "Si2", "centre's_charge": 0.45, "centre's_neighbours": [{"atoms": "Si2–H5", "group": "H, which leaves", "length_ang": 1.497, "bond_order": 0.88, "charge": -0.17}, {"atoms": "Si2–Si1", "group": "SiH₃", "length_ang": 2.341, "bond_order": 0.96, "charge": 0.33, "angle_from_the_leaving_atom": 122}, {"atoms": "Si2–Si3", "group": "SiH₃", "length_ang": 2.341, "bond_order": 0.96, "charge": 0.33, "angle_from_the_leaving_atom": 121}, {"atoms": "Si2–Si4", "group": "SiH₃", "length_ang": 2.529, "bond_order": 0.73, "charge": 0.12, "angle_from_the_leaving_atom": 85}, {"atoms": "Si2–F6", "group": "F", "length_ang": 1.795, "bond_order": 0.33, "charge": -0.71, "hydrogen_bonds_accepted": 0, "angle_from_the_leaving_atom": 90}]}, {"point": "held point 1", "what": "No lower saddle was found for this part, in which Si2–H5 breaks. In its place this is the structure relaxed with Si2–H5 held apart, from which DFT falls to the bonded side when it's let go.", "force_left_on_that_bond_eV_per_ang": 0.13, "free_energy_at_25_C_kJ_per_mol": {"ωB97M-V": 67.1, "PBE0-D3(BJ)": 76.9, "r²SCAN-D4": 64.9, "LC-ωPBE-D3(BJ)": 81.1, "CCSD(T)": 69.5, "ωB97M-V in C-PCM": 63.7}, "energy_without_thermal_terms_by_ωB97M-V_kJ_per_mol": 53.7, "note": "By ωB97M-V, with the thermal terms, it lies under a neighbouring minimum, and so is no barrier from that side.", "centre": "Si2", "centre's_charge": 0.54, "centre's_neighbours": [{"atoms": "Si2–H5", "group": "H, which leaves", "length_ang": 3.816, "bond_order": 0, "charge": -0.91}, {"atoms": "Si2–Si1", "group": "SiH₃", "length_ang": 2.36, "bond_order": 0.97, "charge": 0.37, "angle_from_the_leaving_atom": 67}, {"atoms": "Si2–Si3", "group": "SiH₃", "length_ang": 2.36, "bond_order": 0.97, "charge": 0.37, "angle_from_the_leaving_atom": 67}, {"atoms": "Si2–Si4", "group": "SiH₃", "length_ang": 2.351, "bond_order": 0.97, "charge": 0.38, "angle_from_the_leaving_atom": 88}, {"atoms": "Si2–F6", "group": "F", "length_ang": 1.659, "bond_order": 0.58, "charge": -0.6, "hydrogen_bonds_accepted": 0, "angle_from_the_leaving_atom": 165}]}, {"point": "the products' complex", "molecules": "Si₄H₉F + H⁻", "free_energy_at_25_C_kJ_per_mol": {"ωB97M-V": 71.1, "PBE0-D3(BJ)": 80.8, "r²SCAN-D4": 68.9, "LC-ωPBE-D3(BJ)": 85.1, "CCSD(T)": 73.5, "ωB97M-V in C-PCM": 69.2}, "energy_without_thermal_terms_by_ωB97M-V_kJ_per_mol": 54.8, "centre": "Si2", "centre's_charge": 0.54, "centre's_neighbours": [{"atoms": "Si2–H5", "group": "H, which leaves", "length_ang": 3.554, "bond_order": 0.03, "charge": -0.91}, {"atoms": "Si2–Si1", "group": "SiH₃", "length_ang": 2.36, "bond_order": 0.97, "charge": 0.37}, {"atoms": "Si2–Si3", "group": "SiH₃", "length_ang": 2.352, "bond_order": 0.95, "charge": 0.37}, {"atoms": "Si2–Si4", "group": "SiH₃", "length_ang": 2.36, "bond_order": 0.97, "charge": 0.37}, {"atoms": "Si2–F6", "group": "F", "length_ang": 1.654, "bond_order": 0.59, "charge": -0.6, "hydrogen_bonds_accepted": 0}]}], "barrier": {"at_25_C_kJ_per_mol": {"ωB97M-V": 96.6, "PBE0-D3(BJ)": 102.9, "r²SCAN-D4": 99.0, "LC-ωPBE-D3(BJ)": 94.2, "CCSD(T)": 92.5, "ωB97M-V in C-PCM": 97.0}, "range_over_the_methods_kJ_per_mol": 10.4, "that_range_as_percent_of_ωB97M-V's_barrier": 11, "by_ωB97M-V_it_runs": "from intermediate 1 to the products' complex", "its_parts_by_ωB97M-V_kJ_per_mol": {"energy_in_a_vacuum": 223.7, "the_continuum": -119.3, "zero_point_energy": -8.1, "thermal_enthalpy": 0.9, "minus_T_times_entropy": -0.6}, "the_same_rise_by_the_structures'_B3LYP-D4_kJ_per_mol": 99.7}, "rates": [{"celsius": 25, "barrier_by_ωB97M-V_kJ_per_mol": 96.6, "log10_of_the_rate_per_second_with_1_mol_per_L_of_etchant": {"ωB97M-V": -4.1, "PBE0-D3(BJ)": -5.2, "r²SCAN-D4": -4.5, "LC-ωPBE-D3(BJ)": -3.7, "CCSD(T)": -3.4, "ωB97M-V in C-PCM": -4.2}, "log10_of_the_dilute_rate_constant_from_the_separate_reactants_by_ωB97M-V_L_per_mol_s": 0.3}, {"celsius": 80, "barrier_by_ωB97M-V_kJ_per_mol": 96.5, "log10_of_the_rate_per_second_with_1_mol_per_L_of_etchant": {"ωB97M-V": -1.4, "PBE0-D3(BJ)": -2.3, "r²SCAN-D4": -1.8, "LC-ωPBE-D3(BJ)": -1.1, "CCSD(T)": -0.8, "ωB97M-V in C-PCM": -1.5}}], "net_reaction": {"about": "That bond's reaction with the neutral reagent, between separate molecules in the continuum with no explicit water, each at 1 mol/L but for water, which is pure. Against eight measured equilibria, ωB97M-V's net reactions are 28 kJ/mol (109%) too favourable for the four in which HF replaces a borate's OH, and 6 (47%) off on average for the rest. Against the NBS tables (Wagman et al., J. Phys. Chem. Ref. Data 11, Suppl. 2, 1982), ωB97M-V in SMD hydrates a lone HF 14 kJ/mol (43%) too weakly, and a water 4 kJ/mol (16%) too strongly, which by itself makes the side with HF too high.", "smiles": "F + [SiH3][SiH]([SiH3])[SiH3] >> F[Si]([SiH3])([SiH3])[SiH3] + [H][H]", "free_energy_at_25_C_kJ_per_mol": {"ωB97M-V": -65.8, "PBE0-D3(BJ)": -56.1, "r²SCAN-D4": -70.6, "LC-ωPBE-D3(BJ)": -60.0, "CCSD(T)": -62.2, "ωB97M-V in C-PCM": -70.2}, "energy_without_thermal_terms_by_ωB97M-V_kJ_per_mol": -60.6}, "other_saddles_or_held_points": {"about": "These are the structures' own B3LYP-D4 energies, with no thermal terms, above the reactants' complex. None is on the paths above.", "list": [{"between": ["the reactants' complex", "a side reaction's product"], "is_a_saddle": true, "energy_kJ_per_mol": 1.9, "changing_bonds_ang": ["Si–F 2.40"]}, {"between": ["intermediate 1", "a side reaction's product"], "is_a_saddle": true, "energy_kJ_per_mol": 8.0, "changing_bonds_ang": ["Si–F 2.48", "Si–F 2.77"]}]}, "starts_in_the_search": 49047, "doubts": ["Some of these results are doubtful; see the notes after them."], "series": ["Si–H, with H or SiH₃ on the centre, in which what changes is the number of SiH₃ groups on the centre", "Si–H, with OH or SiH₃ on the centre, in which what changes is the number of SiH₃ groups on the centre", "Si–H, with F or SiH₃ on the centre, in which what changes is the number of SiH₃ groups on the centre", "Si–H, with SiH₃ or GeH₃ on the centre, in which what changes is the number of GeH₃ groups on the centre", "M–H with three M′H₃ groups, in which what changes is the elements M and M′", "Si–H, with SiH₃ or OSiH₃ on the centre, in which what changes is the number of OSiH₃ groups on the centre", "Si(SiH₃)₃–H with each etchant"], "structures_ang": {"the separate cluster": ["Si -0.854 -2.035 -0.219", "Si -0.554 0.232 0.304", "Si -0.176 1.452 -1.663", "Si 1.281 0.477 1.745", "H 0.366 -2.557 -0.890", "H -1.093 -2.835 1.012", "H -2.010 -2.222 -1.136", "H -1.780 0.748 0.977", "H 1.048 0.942 -2.337", "H 0.017 2.896 -1.365", "H -1.322 1.314 -2.602", "H 1.491 1.907 2.096", "H 1.077 -0.292 3.001", "H 2.510 -0.028 1.078"], "the reactants' complex": ["Si 1.920 1.111 -0.153", "Si 0.285 -0.418 0.494", "Si -1.546 0.644 1.464", "Si -0.353 -1.784 -1.283", "H 0.900 -1.313 1.547", "F -0.716 1.031 -1.193", "H 3.214 0.910 0.574", "H 2.248 0.999 -1.600", "H 1.514 2.515 0.127", "H -1.754 0.242 2.893", "H -2.818 0.316 0.767", "H -1.389 2.123 1.483", "H -0.034 -3.227 -1.044", "H -1.819 -1.730 -1.531", "H 0.347 -1.420 -2.545"], "saddle 1": ["Si 1.343 1.632 -0.438", "Si 0.170 -0.381 -0.473", "Si -2.134 -0.068 -0.322", "Si 0.839 -1.620 1.428", "H 0.556 -1.251 -1.616", "F -0.609 1.105 -2.312", "H 2.113 1.874 -1.686", "H 0.447 2.789 -0.180", "H 2.355 1.662 0.667", "H -2.720 -0.822 0.834", "H -2.482 1.356 -0.079", "H -2.864 -0.554 -1.522", "H 0.151 -2.941 1.548", "H 2.305 -1.906 1.463", "H 0.532 -0.877 2.688"], "intermediate 1": ["Si 2.015 -0.597 0.548", "Si 0.178 -0.441 -0.895", "Si -1.885 -1.089 0.002", "Si -0.237 1.865 0.056", "H 0.270 0.255 -2.217", "F 0.494 -2.008 -1.712", "H 1.544 -0.474 1.959", "H 2.980 0.521 0.331", "H 2.816 -1.857 0.477", "H -3.003 -0.295 -0.589", "H -2.269 -2.525 -0.159", "H -1.900 -0.807 1.467", "H 0.832 2.848 -0.347", "H -0.343 2.083 1.543", "H -1.491 2.521 -0.463"], "held point 1": ["Si 1.664 0.834 -1.262", "Si -0.311 -0.285 -0.617", "Si -1.919 1.087 0.433", "Si 0.168 -2.179 0.691", "H 1.175 1.849 2.175", "F -1.011 -0.833 -2.018", "H 2.800 0.442 -0.392", "H 1.501 2.309 -1.233", "H 1.979 0.421 -2.659", "H -3.241 0.789 -0.188", "H -1.626 2.530 0.246", "H -2.005 0.782 1.883", "H 1.100 -3.091 -0.025", "H 0.803 -1.732 1.957", "H -1.078 -2.925 1.009"], "the products' complex": ["Si 1.836 -0.973 0.649", "Si -0.362 -0.362 0.048", "Si -1.416 0.728 1.846", "Si -0.465 0.988 -1.885", "H 1.097 -2.160 -2.648", "F -1.227 -1.743 -0.235", "H 2.830 -0.460 -0.327", "H 2.157 -0.398 1.985", "H 1.943 -2.452 0.742", "H -0.654 1.976 2.122", "H -2.821 1.088 1.519", "H -1.411 -0.115 3.072", "H 0.882 1.205 -2.468", "H -1.353 0.359 -2.895", "H -1.036 2.317 -1.525"]}, "notes_on_the_results": {"doubts": ["For saddle 1: the surface is so flat that the vibrations don't confirm it as a saddle.", "The highest point of the climb is the products' complex, and no saddle, so the barrier is only a rough one."]}, "run_times": ["search by a learned potential (OrbMol-v2) plus a model of solvation, 5 runs (14 to 15 atoms): 19 to 1,162 s each on 16 vCPUs (AMD EPYC).", "convergence of saddles, with the descents to their ends, by B3LYP-D4 in C-PCM water, in PySCF, 7 runs (15 atoms): 220 to 1,227 s each on 4 vCPUs (AMD EPYC, Intel Xeon).", "relaxation of the lowest candidates by B3LYP-D4 in C-PCM water, in PySCF, 11 runs (1 to 15 atoms): 10 to 287 s each on 4 vCPUs (AMD EPYC, Intel Xeon).", "vibrations by B3LYP-D4 in C-PCM water, in PySCF, 7 runs (14 to 15 atoms): 98 to 146 s each on 16 vCPUs (AMD EPYC, Intel Xeon).", "def2-TZVPD single points in PySCF, in four functionals in SMD water, and in ωB97M-V also in C-PCM and a vacuum, 11 runs (1 to 15 atoms): 5 to 195 s each on 4 vCPUs (AMD EPYC).", "search by a learned potential (OrbMol-v2) plus a model of solvation, 2 runs (2 atoms): 11 to 13 s each on 4 vCPUs (AMD EPYC).", "vibrations by B3LYP-D4 in C-PCM water, in PySCF, 2 runs (2 atoms): 4 to 7 s each on 4 vCPUs (AMD EPYC)."]}